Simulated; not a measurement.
{"formula": "Rb3KF6", "space_group": "C2/m", "property": "effective masses", "method": {"name": "r²SCAN without spin–orbit coupling or phonons, as the bare bands' conductivity masses, averaged over each edge's carriers at 300 K", "program": "The DFT code and BoltzTraP2 26.3.1"}, "notes": ["A carrier's mass is the harmonic mean over directions.", "The distance to the next band is the least at one k-point, among the states within 0.1 eV of the edge.", "The moments are held in their order, which a real crystal may have lost at 300 K. Another order, even of nearly the same energy, can halve or double a heavy mass.", "Values are capped at 50 mₑ. A heavier mass is only rough, and the interpolation's noise can make it far too light.", "Coordinates of k are in the reciprocal axes of the conventional cell.", "The remaining notes are on the crystal's structure and ground state.", "Where the moments lie on non-metals, the gap in r²SCAN can be far narrower than a hybrid functional's.", "r²SCAN can choose the wrong magnetic order, or give one to a crystal that really has none."], "caution": "Some of these results are doubtful; see the notes after them.", "structure": {"cell": {"a": 9.42, "b": 9.132, "c": 7.039, "beta": 131.23}, "sites": [["Rb", "2a", 0, 0, 0], ["Rb", "4h", 0, 0.2854, 0.5], ["K", "2b", 0, 0.5, 0], ["F", "4i", 0.2982, 0, 0.5124], ["F", "8j", 0.247, 0.1454, 0.9735]], "relaxed_in": "r²SCAN", "starting_structure": "a calculated one from the Alexandria database"}, "values": {"electron_mass_mₑ": 13, "electron_masses_by_direction_mₑ": {"along b": 5.2, "along a": 23, "normal to the ab plane": "over 50"}, "electron_density_of_states_mass_mₑ": 20, "effective_density_of_conduction_states_at_300_K_per_cm3": 2.3e+21, "conduction_bottom_at": "zone-boundary point k = (0.5, 0.5, −0.5)", "distance_to_the_next_conduction_band_of_its_spin_eV": 4.58, "hole_mass_mₑ": 3.9, "hole_masses_by_direction_mₑ": {"normal to the ab plane": 1.3, "along b": "over 50", "along a": "over 50"}, "hole_density_of_states_mass_mₑ": 18, "effective_density_of_valence_states_at_300_K_per_cm3": 2e+21, "valence_top_at": "zone-boundary point k = (0, 0, 0.5)", "distance_to_the_next_valence_band_of_its_spin_eV": 0.05}, "ground_state": {"method": "r²SCAN", "program": "dft", "energy_above_hull_meV_per_atom": 75, "magnetic_order": "antiferromagnetic"}, "notes_on_the_results": {"notes": ["The conduction band comes within 0.02 eV of its bottom at a point near k = (0.24, 0.61, −0.12) too.", "Electrons, whose edge lies at the zone-boundary point k = (0.5, 0.5, −0.5): 5.15 mₑ along b, 23.4 along a and 2600 normal to the ab plane, with a harmonic mean of 12.6. Their band comes within 0.02 eV of that edge at a point near k = (0.24, 0.61, −0.12), where the gap counts as direct. Their density-of-states mass, with all bands and valleys, is 20.2 mₑ. At the edge's own wavevector, the next band of its spin lies 6.02 eV higher. Among the states within 0.1 eV of the edge, that vertical distance falls to about 4.58 eV.", "The valence band comes within 0.02 eV of its top at a point near k = (0.24, 0.61, −0.12) too.", "Holes, whose edge lies at the zone-boundary point k = (0, 0, 0.5): 1.32 mₑ normal to the ab plane, 570 along b and 1900 along a, with a harmonic mean of 3.94. Their band comes within 0.02 eV of that edge at a point near k = (0.24, 0.61, −0.12), where the gap counts as direct. Their density-of-states mass, with all bands and valleys, is 18.4 mₑ. At the edge's own wavevector, the next band of its spin lies 0.15 eV lower. Among the states within 0.1 eV of the edge, that vertical distance falls to about 0.05 eV.", "The gap of these bands, 1.08 eV, is well under HSE06's, 2.96, so their edges may be other states than the real ones, or have other shapes."], "on_the_method": {"known_error": "We have no test on magnets or on bands as narrow as its electrons' and holes', whose masses depend strongly on the functional, and whose real carriers often hop as small polarons."}}, "run_times": {"this_property": ["r²SCAN single point with band energies, 6 runs (10 atoms, 168 k-points, spin-polarised): from 7 s (bands at 1 k-point) to 23 s (bands at 320 k-points) on 16 vCPUs, summing to 99 s.", "BoltzTraP2, band interpolation and Boltzmann transport (10 atoms, 14 bands, 672 irreducible k-points): 14 s on 4 vCPUs (AMD EPYC).", "Together these used 27 vCPU-minutes."]}}